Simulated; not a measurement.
{"formula": "HgCdSe2", "space_group": "R3m", "property": "quasiparticle band gap", "method": {"name": "G₀W₀ from HSE06, without phonons or spin–orbit coupling", "program": "dft", "known_error": "In our tests on six crystals whose gaps in r²SCAN are too narrow to start from, G₀W₀ from HSE06 without spin–orbit coupling was 0.1 to 0.5 eV wider than the measured gap."}, "notes": ["Spin–orbit coupling on Hg can narrow the gap by tenths of an eV or more where its p or d states form a band edge, above all a degenerate one.", "The DFT code gives the quasiparticle levels, and our own scripts extrapolate them in plane waves and k-points and interpolate them onto a denser mesh of k-points."], "caution": "The crystal's structure or ground state is in some doubt; see the notes after the results.", "values": {"band_gap_eV": 0.75, "gap_type": "direct", "valence_top_at": "Γ", "conduction_bottom_at": "Γ", "least_direct_gap_eV": 0.75, "numerical_error_eV": 0.07, "quasiparticle_weight_at_valence_top": 0.74, "quasiparticle_weight_at_conduction_bottom": 0.77, "gap_between_the_same_states_in_HSE06_eV": 0.53, "gap_between_the_same_states_with_bare_exchange_eV": 5.2, "band_gap_with_spin_orbit_eV": null}, "structure": {"cell": {"a": 4.334, "c": 21.164}, "sites": [["Hg", "3a", 0, 0, 0], ["Cd", "3a", 0, 0, 0.4992], ["Se", "3a", 0, 0, 0.1258], ["Se", "3a", 0, 0, 0.6243]], "relaxed_in": "r²SCAN+rVV10", "starting_structure": "a calculated one from the Alexandria database"}, "ground_state": {"method": "r²SCAN+rVV10", "program": "dft", "energy_above_hull_meV_per_atom": 16, "band_gap_eV": 0.0, "band_gap_with_spin_orbit_eV": 0.0, "magnetic_order": "none"}, "notes_on_the_results": {"notes": ["On 256 k-points, with the screening and the empty bands cut off at 100 eV, G₀W₀'s gap is an unconverged 0.60 eV. Extrapolating the mesh, from 108 and 256 points, changes that by +0.05 eV. Extrapolating the basis, by runs with harder PAW files and cutoffs of up to 400 eV on a coarser mesh, and by a remainder that is fitted to higher cutoffs in small cells, changes it by +0.10 eV. The numerical error is about ±0.07 eV, mostly from the basis.", "Spin–orbit coupling leaves r²SCAN with little or no gap, so its effect isn't estimated.", "The gap with spin–orbit coupling isn't given. The coupling's effect is taken from r²SCAN's band edges, and without a hybrid the crystal has hardly any gap.", "The remaining notes are on the crystal's structure and ground state.", "The ground state's bands, in r²SCAN+rVV10, touch or overlap only slightly, and that functional can close a real gap."]}, "run_times": {"this_property": ["G₀W₀@HSE06 quasiparticle energies with their ground state, 2 runs (4 atoms, 297 bands, 100 eV screening cutoff): 10 s (4 k-points) and 67 s (64 k-points) on 4 vCPUs (AMD EPYC).", "G₀W₀@HSE06 quasiparticle energies with their ground state, 4 runs (4 atoms): from 10 s (4 k-points, 588 bands, 165 eV screening cutoff) to 30 s (108 k-points, 297 bands, 100 eV screening cutoff) on 16 vCPUs (AMD EPYC), summing to 75 s.", "G₀W₀@HSE06 quasiparticle energies with their ground state (4 atoms, 256 k-points, 297 bands, 100 eV screening cutoff): 43 s on 60 vCPUs (Intel Xeon).", "r²SCAN+rVV10 single point with band energies (4 atoms, 500 k-points, bands at 14 k-points): 13 s on 4 vCPUs (AMD EPYC).", "r²SCAN single point, 2 runs (4 atoms): 6 s (108 k-points) and 30 s (2,048 k-points) on 4 vCPUs (AMD EPYC).", "r²SCAN single point with band energies, 4 runs (4 atoms, 500 k-points): from 10 s (bands at 3 k-points) to 19 s (bands at 213 k-points) on 4 vCPUs (AMD EPYC), summing to 50 s.", "r²SCAN+SOC single point with band energies (4 atoms, 256 k-points, with a search for the band edges over many further k-points): 13 s on 16 vCPUs (AMD EPYC).", "Together these used 78 vCPU-minutes."]}}